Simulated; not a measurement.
{"material": "amorphous Mg₂Y₂O₅ on GaN", "family": "amorphous insulators on GaN and silicon carbide", "design": {"channel": "GaN", "host": "Y", "guest": "Mg", "share": 0.5, "nitrogen": 0}, "what": "one periodic stack of amorphous Mg₂Y₂O₅ and GaN(0001), with two interfaces", "formula": "Ga120Mg26Y26H18N120O74", "method": "Quenched from the melt with the learned potential PET-MAD, and partly relaxed in r²SCAN with the channel's inner planes held. The barriers use this stack's line-up, HSE06 edges for the channel, and dielectric-dependent PBE0 edges for the vibrating glass. The channel is two mirrored halves, whose backs are capped with hydrogen and face each other across a gap.", "check_against_measurements": {"summary": "Barriers for holes were compared with 18 photoemission values from three groups, mostly of simple oxides on GaN. A change of insulator within one group's values was 0.63 eV off, against 1.03 eV for predicting no change, but among the metal oxides alone it was hardly better than predicting no change. Barriers for electrons failed the same check (1.6 eV off, no better than no change), and oxynitrides, the interface's own dipole and the other properties are unchecked.", "properties": {"barrier for holes": {"bar": "missed, with an error in a change of 0.63 eV, where 0.5 was allowed and predicting no change gives 1.03", "least_change_taken_as_resolved": "0.65 eV"}}, "failed": {"barrier for electrons": "an error in a change of 1.63 eV, against a bar of 0.50 and 1.60 for predicting no change"}}, "known_limit": "Against 12 measured cases on GaN and SiC, ten of this method's conduction edges were within about 0.8 eV, as often high as low. MgO's was about 3 eV too low, and that of an oxide of Al and Ti 1.5 eV too high. So a change in the barrier for electrons between insulators was no better than predicting none.", "caveats": ["By our own rule, a cell is partly crystallised if its cations' strongest Bragg peak is over half a perfect crystal's. Glassy ones have 0.15 to 0.4 of it, and some lie between.", "The hybrid's gaps of these glasses can miss those of real films by about 2 eV either way. Silica's is 9.9 eV against a measured 8.9 (Afanas'ev and Stesmans, 2000), and MgO's barriers on GaN are 2.3 eV for holes and 0.1 for electrons, against a measured 1.2 and 2.8 (Supardan and colleagues, 2019)."], "against_photoemission": "This very pair wasn't compared. In the check's MgO on GaN, the insulator's conduction edge over the channel's valence edge is 2.91 eV below one group's measured value, and the barrier for holes is 1.12 eV above one group's measured value. This design may miss by another amount.", "quench_ps": 13.8, "partly_crystallised": false, "strongest_bragg_peak_of_the_cations": 0.428, "barriers_ev": {"electrons": 1.694, "holes": 0.82}, "r2scan_gap_at_one_k_point_ev": 1.63, "largest_force_left_ev_angstrom": 0.066, "structure_from_learned_potential": {"lattice_angstrom": [[9.567, 5.524, 0.0], [-9.567, 5.524, 0.0], [0.0, 0.0, 46.82]], "sites_fractional": [["Ga", 0.0018, 0.5005, 0.5918], ["Ga", 0.1652, 0.834, 0.6006], ["Ga", 0.9993, 0.0006, 0.5985], ["Ga", 0.1646, 0.3354, 0.6003], ["Ga", 0.3372, 0.666, 0.6013], ["Ga", 0.3291, 0.1664, 0.5986], ["Ga", 0.504, 0.5009, 0.6014], ["Ga", 0.6695, 0.833, 0.5993], ["Ga", 0.4999, 0.999, 0.5987], ["Ga", 0.666, 0.3314, 0.5905], ["Ga", 0.8379, 0.6749, 0.6005], ["Ga", 0.834, 0.1669, 0.6007], ["N", 0.1694, 0.6677, 0.5862], ["N", 0.3324, 0.9996, 0.5858], ["N", 0.1659, 0.1706, 0.585], ["N", 0.336, 0.4994, 0.5867], ["N", 0.5007, 0.8327, 0.5857], ["N", 0.5001, 0.3337, 0.5852], ["N", 0.6681, 0.6648, 0.5858], ["N", 0.8324, 0.0017, 0.585], ["N", 0.6682, 0.1661, 0.5848], ["N", 0.8339, 0.5022, 0.586], ["N", 0.0022, 0.8339, 0.5849], ["N", 0.9979, 0.3327, 0.5849], ["Ga", 0.1701, 0.6697, 0.5435], ["Ga", 0.3331, 0.9999, 0.5441], ["Ga", 0.166, 0.167, 0.5438], ["Ga", 0.3337, 0.5, 0.5447], ["Ga", 0.5004, 0.8326, 0.5441], ["Ga", 0.4972, 0.3336, 0.5429], ["Ga", 0.6664, 0.6664, 0.5442], ["Ga", 0.8331, 0.9996, 0.5439], ["Ga", 0.667, 0.1638, 0.5427], ["Ga", 0.834, 0.5026, 0.5422], ["Ga", 0.0007, 0.834, 0.5438], ["Ga", 0.9999, 0.3309, 0.543], ["N", 0.0, 0.5, 0.5301], ["N", 0.1667, 0.8333, 0.5301], ["N", 0.0, 0.0, 0.5301], ["N", 0.1667, 0.3333, 0.5301], ["N", 0.3333, 0.6667, 0.5301], ["N", 0.3333, 0.1667, 0.5301], ["N", 0.5, 0.5, 0.5301], ["N", 0.6667, 0.8333, 0.5301], ["N", 0.5, 0.0, 0.5301], ["N", 0.6667, 0.3333, 0.5301], ["N", 0.8333, 0.6667, 0.5301], ["N", 0.8333, 0.1667, 0.5301], ["Ga", 0.0, 0.5, 0.4883], ["Ga", 0.1667, 0.8333, 0.4883], ["Ga", 0.0, 0.0, 0.4883], ["Ga", 0.1667, 0.3333, 0.4883], ["Ga", 0.3333, 0.6667, 0.4883], ["Ga", 0.3333, 0.1667, 0.4883], ["Ga", 0.5, 0.5, 0.4883], ["Ga", 0.6667, 0.8333, 0.4883], ["Ga", 0.5, 0.0, 0.4883], ["Ga", 0.6667, 0.3333, 0.4883], ["Ga", 0.8333, 0.6667, 0.4883], ["Ga", 0.8333, 0.1667, 0.4883], ["N", 0.1667, 0.6667, 0.4746], ["N", 0.3333, 1.0, 0.4746], ["N", 0.1667, 0.1667, 0.4746], ["N", 0.3333, 0.5, 0.4746], ["N", 0.5, 0.8333, 0.4746], ["N", 0.5, 0.3333, 0.4746], ["N", 0.6667, 0.6667, 0.4746], ["N", 0.8333, 1.0, 0.4746], ["N", 0.6667, 0.1667, 0.4746], ["N", 0.8333, 0.5, 0.4746], ["N", 0.0, 0.8333, 0.4746], ["N", 1.0, 0.3333, 0.4746], ["Ga", 0.1667, 0.6667, 0.4328], ["Ga", 0.3333, 1.0, 0.4328], ["Ga", 0.1667, 0.1667, 0.4328], ["Ga", 0.3333, 0.5, 0.4328], ["Ga", 0.5, 0.8333, 0.4328], ["Ga", 0.5, 0.3333, 0.4328], ["Ga", 0.6667, 0.6667, 0.4328], ["Ga", 0.8333, 1.0, 0.4328], ["Ga", 0.6667, 0.1667, 0.4328], ["Ga", 0.8333, 0.5, 0.4328], ["Ga", 0.0, 0.8333, 0.4328], ["Ga", 1.0, 0.3333, 0.4328], ["N", 0.0, 0.5, 0.4192], ["N", 0.1667, 0.8333, 0.4192], ["N", 0.0, 0.0, 0.4192], ["N", 0.1667, 0.3333, 0.4192], ["N", 0.3333, 0.6667, 0.4192], ["N", 0.3333, 0.1667, 0.4192], ["N", 0.5, 0.5, 0.4192], ["N", 0.6667, 0.8333, 0.4192], ["N", 0.5, 0.0, 0.4192], ["N", 0.6667, 0.3333, 0.4192], ["N", 0.8333, 0.6667, 0.4192], ["N", 0.8333, 0.1667, 0.4192], ["Ga", 0.0, 0.5, 0.3774], ["Ga", 0.1667, 0.8333, 0.3774], ["Ga", 0.0, 0.0, 0.3774], ["Ga", 0.1667, 0.3333, 0.3774], ["Ga", 0.3333, 0.6667, 0.3774], ["Ga", 0.3333, 0.1667, 0.3774], ["Ga", 0.5, 0.5, 0.3774], ["Ga", 0.6667, 0.8333, 0.3774], ["Ga", 0.5, 0.0, 0.3774], ["Ga", 0.6667, 0.3333, 0.3774], ["Ga", 0.8333, 0.6667, 0.3774], ["Ga", 0.8333, 0.1667, 0.3774], ["N", 0.1667, 0.6667, 0.3637], ["N", 0.3333, 1.0, 0.3637], ["N", 0.1667, 0.1667, 0.3637], ["N", 0.3333, 0.5, 0.3637], ["N", 0.5, 0.8333, 0.3637], ["N", 0.5, 0.3333, 0.3637], ["N", 0.6667, 0.6667, 0.3637], ["N", 0.8333, 1.0, 0.3637], ["N", 0.6667, 0.1667, 0.3637], ["N", 0.8333, 0.5, 0.3637], ["N", 0.0, 0.8333, 0.3637], ["N", 1.0, 0.3333, 0.3637], ["H", 0.3333, 1.0, 0.3419], ["H", 0.1667, 0.1667, 0.3419], ["H", 0.3333, 0.5, 0.3419], ["H", 0.5, 0.8333, 0.3419], ["H", 0.6667, 0.6667, 0.3419], ["H", 0.6667, 0.1667, 0.3419], ["H", 0.8333, 0.5, 0.3419], ["H", 0.0, 0.8333, 0.3419], ["H", 1.0, 0.3333, 0.3419], ["Ga", 0.9995, 0.4968, 0.9987], ["Ga", 0.1704, 0.8327, 0.0009], ["Ga", 0.0047, 0.0017, 0.0014], ["Ga", 0.1688, 0.3332, 0.0009], ["Ga", 0.3309, 0.6616, 0.9952], ["Ga", 0.3362, 0.1696, 0.9987], ["Ga", 0.4974, 0.4988, 0.9988], ["Ga", 0.6683, 0.8343, 0.0084], ["Ga", 0.5032, 0.0023, 0.9993], ["Ga", 0.6733, 0.3341, 0.0003], ["Ga", 0.8373, 0.6684, 0.9981], ["Ga", 0.8335, 0.166, 0.0], ["N", 0.17, 0.6647, 0.0128], ["N", 0.3364, 0.0019, 0.0135], ["N", 0.1711, 0.1675, 0.0145], ["N", 0.3359, 0.5032, 0.0132], ["N", 0.4974, 0.8298, 0.0124], ["N", 0.5035, 0.3366, 0.0131], ["N", 0.6677, 0.6652, 0.0127], ["N", 0.8358, 1.0, 0.015], ["N", 0.6681, 0.165, 0.0142], ["N", 0.8371, 0.5046, 0.0138], ["N", 0.0016, 0.832, 0.0136], ["N", 0.9997, 0.3314, 0.0138], ["Ga", 0.1672, 0.6658, 0.0546], ["Ga", 0.3336, 0.0008, 0.0551], ["Ga", 0.1682, 0.1673, 0.0556], ["Ga", 0.3339, 0.5011, 0.0549], ["Ga", 0.4965, 0.8322, 0.0555], ["Ga", 0.5002, 0.3333, 0.0548], ["Ga", 0.6669, 0.6636, 0.0559], ["Ga", 0.8357, 0.0023, 0.0568], ["Ga", 0.6669, 0.1667, 0.0555], ["Ga", 0.8344, 0.5006, 0.0551], ["Ga", 0.0001, 0.8325, 0.0553], ["Ga", 0.0001, 0.3337, 0.0552], ["N", 0.0, 0.5, 0.0691], ["N", 0.1667, 0.8333, 0.0691], ["N", 0.0, 0.0, 0.0691], ["N", 0.1667, 0.3333, 0.0691], ["N", 0.3333, 0.6667, 0.0691], ["N", 0.3333, 0.1667, 0.0691], ["N", 0.5, 0.5, 0.0691], ["N", 0.6667, 0.8333, 0.0691], ["N", 0.5, 0.0, 0.0691], ["N", 0.6667, 0.3333, 0.0691], ["N", 0.8333, 0.6667, 0.0691], ["N", 0.8333, 0.1667, 0.0691], ["Ga", 0.0, 0.5, 0.1109], ["Ga", 0.1667, 0.8333, 0.1109], ["Ga", 0.0, 0.0, 0.1109], ["Ga", 0.1667, 0.3333, 0.1109], ["Ga", 0.3333, 0.6667, 0.1109], ["Ga", 0.3333, 0.1667, 0.1109], ["Ga", 0.5, 0.5, 0.1109], ["Ga", 0.6667, 0.8333, 0.1109], ["Ga", 0.5, 0.0, 0.1109], ["Ga", 0.6667, 0.3333, 0.1109], ["Ga", 0.8333, 0.6667, 0.1109], ["Ga", 0.8333, 0.1667, 0.1109], ["N", 0.1667, 0.6667, 0.1246], ["N", 0.3333, 1.0, 0.1246], ["N", 0.1667, 0.1667, 0.1246], ["N", 0.3333, 0.5, 0.1246], ["N", 0.5, 0.8333, 0.1246], ["N", 0.5, 0.3333, 0.1246], ["N", 0.6667, 0.6667, 0.1246], ["N", 0.8333, 1.0, 0.1246], ["N", 0.6667, 0.1667, 0.1246], ["N", 0.8333, 0.5, 0.1246], ["N", 0.0, 0.8333, 0.1246], ["N", 1.0, 0.3333, 0.1246], ["Ga", 0.1667, 0.6667, 0.1664], ["Ga", 0.3333, 1.0, 0.1664], ["Ga", 0.1667, 0.1667, 0.1664], ["Ga", 0.3333, 0.5, 0.1664], ["Ga", 0.5, 0.8333, 0.1664], ["Ga", 0.5, 0.3333, 0.1664], ["Ga", 0.6667, 0.6667, 0.1664], ["Ga", 0.8333, 1.0, 0.1664], ["Ga", 0.6667, 0.1667, 0.1664], ["Ga", 0.8333, 0.5, 0.1664], ["Ga", 0.0, 0.8333, 0.1664], ["Ga", 1.0, 0.3333, 0.1664], ["N", 0.0, 0.5, 0.1801], ["N", 0.1667, 0.8333, 0.1801], ["N", 0.0, 0.0, 0.1801], ["N", 0.1667, 0.3333, 0.1801], ["N", 0.3333, 0.6667, 0.1801], ["N", 0.3333, 0.1667, 0.1801], ["N", 0.5, 0.5, 0.1801], ["N", 0.6667, 0.8333, 0.1801], ["N", 0.5, 0.0, 0.1801], ["N", 0.6667, 0.3333, 0.1801], ["N", 0.8333, 0.6667, 0.1801], ["N", 0.8333, 0.1667, 0.1801], ["Ga", 0.0, 0.5, 0.2219], ["Ga", 0.1667, 0.8333, 0.2219], ["Ga", 0.0, 0.0, 0.2219], ["Ga", 0.1667, 0.3333, 0.2219], ["Ga", 0.3333, 0.6667, 0.2219], ["Ga", 0.3333, 0.1667, 0.2219], ["Ga", 0.5, 0.5, 0.2219], ["Ga", 0.6667, 0.8333, 0.2219], ["Ga", 0.5, 0.0, 0.2219], ["Ga", 0.6667, 0.3333, 0.2219], ["Ga", 0.8333, 0.6667, 0.2219], ["Ga", 0.8333, 0.1667, 0.2219], ["N", 0.1667, 0.6667, 0.2356], ["N", 0.3333, 1.0, 0.2356], ["N", 0.1667, 0.1667, 0.2356], ["N", 0.3333, 0.5, 0.2356], ["N", 0.5, 0.8333, 0.2356], ["N", 0.5, 0.3333, 0.2356], ["N", 0.6667, 0.6667, 0.2356], ["N", 0.8333, 1.0, 0.2356], ["N", 0.6667, 0.1667, 0.2356], ["N", 0.8333, 0.5, 0.2356], ["N", 0.0, 0.8333, 0.2356], ["N", 1.0, 0.3333, 0.2356], ["H", 0.3333, 1.0, 0.2573], ["H", 0.1667, 0.1667, 0.2573], ["H", 0.3333, 0.5, 0.2573], ["H", 0.5, 0.8333, 0.2573], ["H", 0.6667, 0.6667, 0.2573], ["H", 0.6667, 0.1667, 0.2573], ["H", 0.8333, 0.5, 0.2573], ["H", 0.0, 0.8333, 0.2573], ["H", 1.0, 0.3333, 0.2573], ["O", 0.0538, 0.2025, 0.782], ["O", 0.2649, 0.4394, 0.7486], ["Mg", 0.3476, 0.0072, 0.9455], ["O", 0.8348, 0.0046, 0.6851], ["Y", 0.5159, 0.6095, 0.7742], ["O", 0.9943, 0.5, 0.96], ["O", 0.2054, 0.8267, 0.7971], ["Mg", 0.8275, 0.4047, 0.8169], ["O", 0.0366, 0.1469, 0.8543], ["O", 0.3329, 0.0206, 0.6843], ["Y", 0.6841, 0.9447, 0.7229], ["O", 0.1666, 0.8283, 0.6396], ["Y", 0.4546, 0.2282, 0.8212], ["Mg", 0.1496, 0.6588, 0.9433], ["Y", 0.2033, 0.136, 0.8815], ["Mg", 0.0262, 0.029, 0.7103], ["Y", 0.0023, 0.7033, 0.868], ["O", 0.1761, 0.3313, 0.9624], ["O", 0.4092, 0.7351, 0.7846], ["Mg", 0.6894, 0.1745, 0.7662], ["O", 0.9997, 0.9974, 0.6367], ["Mg", 0.8191, 0.7173, 0.729], ["O", 0.5086, 0.683, 0.7301], ["O", 0.6816, 0.7721, 0.7998], ["O", 0.4377, 0.6971, 0.8439], ["O", 0.7028, 0.01, 0.774], ["O", 0.2006, 0.6823, 0.6958], ["Mg", 0.6013, 0.3915, 0.766], ["O", 0.8389, 0.1585, 0.8992], ["O", 0.0224, 0.8693, 0.6863], ["O", 0.8335, 0.681, 0.9578], ["Y", 0.5752, 0.8781, 0.8156], ["O", 0.4921, 0.4996, 0.9581], ["O", 0.1409, 0.3391, 0.6388], ["Mg", 0.5614, 0.7875, 0.8792], ["O", 0.7075, 0.8552, 0.9119], ["O", 0.9084, 0.4932, 0.672], ["O", 0.5006, 0.1911, 0.868], ["Y", 0.3392, 0.9325, 0.872], ["O", 0.3302, 0.4829, 0.684], ["Y", 0.3455, 0.8421, 0.6663], ["O", 0.3632, 0.3314, 0.8531], ["Mg", 0.1652, 0.8811, 0.7194], ["Mg", 0.4716, 0.1487, 0.6562], ["O", 0.7285, 0.5938, 0.7652], ["O", 0.3155, 0.6441, 0.9553], ["O", 0.2541, 0.9888, 0.909], ["Mg", 0.0133, 0.7027, 0.668], ["O", 0.9959, 0.7178, 0.7331], ["Y", 0.6531, 0.649, 0.9284], ["O", 0.5404, 0.8706, 0.6851], ["Mg", 0.1634, 0.2544, 0.8223], ["O", 0.518, 0.0176, 0.6376], ["Mg", 0.3836, 0.9636, 0.7815], ["Mg", 0.3468, 0.5018, 0.8626], ["O", 0.0135, 0.0194, 0.906], ["Mg", 0.5281, 0.341, 0.9471], ["Y", 0.0137, 0.1785, 0.9374], ["Y", 0.9991, 0.672, 0.7759], ["Y", 0.7042, 0.4978, 0.6663], ["O", 0.1432, 0.9353, 0.8565], ["Mg", 0.295, 0.3226, 0.6592], ["O", 0.8466, 0.3058, 0.8474], ["Mg", 0.4018, 0.4687, 0.7196], ["O", 0.3604, 0.1762, 0.9597], ["Y", 0.7697, 0.6536, 0.8184], ["O", 0.1463, 0.1703, 0.6817], ["Mg", 0.6844, 0.9974, 0.6568], ["Y", 0.1212, 0.4733, 0.6771], ["Y", 0.0234, 0.3237, 0.8708], ["Y", 0.6621, 0.0109, 0.9316], ["Mg", 0.8391, 0.5058, 0.9409], ["O", 0.516, 0.4865, 0.6407], ["O", 0.482, 0.0189, 0.8239], ["O", 0.6883, 0.3431, 0.962], ["Y", 0.2309, 0.6469, 0.819], ["O", 0.5013, 0.9907, 0.9602], ["O", 0.7096, 0.9542, 0.853], ["O", 0.6777, 0.8281, 0.6382], ["O", 0.0065, 0.0065, 0.9628], ["Y", 0.8825, 0.9737, 0.7823], ["O", 0.8343, 0.3618, 0.7762], ["Mg", 0.7997, 0.3036, 0.6962], ["O", 0.8342, 0.1692, 0.6393], ["O", 0.8274, 0.1338, 0.9616], ["Y", 0.2658, 0.2383, 0.7632], ["O", 0.9862, 0.3391, 0.7103], ["O", 0.6743, 0.1478, 0.7239], ["O", 0.9526, 0.6031, 0.8233], ["O", 0.5108, 0.1767, 0.7723], ["O", 0.1981, 0.0622, 0.7352], ["O", 0.2378, 0.1322, 0.8058], ["O", 0.2015, 0.7126, 0.8618], ["O", 0.7761, 0.6579, 0.8644], ["Y", 0.029, 0.3612, 0.7569], ["Y", 0.5874, 0.4392, 0.8728], ["Mg", 0.3104, 0.4749, 0.9378], ["O", 0.6148, 0.2807, 0.6805], ["Mg", 0.8627, 0.9971, 0.8804], ["O", 0.8517, 0.6763, 0.6392], ["O", 0.6619, 0.4603, 0.9154], ["O", 0.9539, 0.8364, 0.7987], ["O", 0.659, 0.4187, 0.8259], ["O", 0.1289, 0.5734, 0.7713], ["Mg", 0.9874, 0.1482, 0.6583], ["Mg", 0.8519, 0.8446, 0.6625], ["Mg", 0.1352, 0.9363, 0.8155], ["O", 0.1821, 0.8378, 0.9611], ["Y", 0.5198, 0.6702, 0.6696], ["O", 0.5206, 0.9458, 0.8933], ["O", 0.3534, 0.9101, 0.7397], ["O", 0.1873, 0.3501, 0.9026], ["O", 0.494, 0.5784, 0.8932], ["O", 0.1776, 0.4347, 0.8358], ["Mg", 0.1667, 0.0186, 0.661], ["O", 0.3423, 0.67, 0.6402], ["O", 0.4706, 0.3453, 0.7314], ["Y", 0.0333, 0.8677, 0.9346], ["O", 0.0033, 0.6635, 0.9136], ["Y", 0.6697, 0.1304, 0.8651], ["Y", 0.3056, 0.692, 0.7411], ["Y", 0.4584, 0.1399, 0.7216], ["O", 0.7085, 0.6658, 0.6904], ["O", 0.3326, 0.18, 0.6375], ["O", 0.8626, 0.9156, 0.7382], ["O", 0.4512, 0.3982, 0.7893]]}, "structure_after_r2scan": {"lattice_angstrom": [[9.567, 5.524, 0.0], [-9.567, 5.524, 0.0], [0.0, 0.0, 46.82]], "sites_fractional": [["Ga", 0.0005, 0.4994, 0.5931], ["Ga", 0.1642, 0.8335, 0.6007], ["Ga", 0.998, 0.9994, 0.5989], ["Ga", 0.1628, 0.334, 0.6007], ["Ga", 0.336, 0.6651, 0.6015], ["Ga", 0.3278, 0.1657, 0.5992], ["Ga", 0.5025, 0.4998, 0.6017], ["Ga", 0.668, 0.8317, 0.5998], ["Ga", 0.4988, 0.9984, 0.5993], ["Ga", 0.6652, 0.3305, 0.5908], ["Ga", 0.8368, 0.6746, 0.6007], ["Ga", 0.8326, 0.1654, 0.6012], ["N", 0.1682, 0.6667, 0.5862], ["N", 0.3319, 0.9997, 0.5859], ["N", 0.1647, 0.1693, 0.5853], ["N", 0.3347, 0.4983, 0.5868], ["N", 0.4998, 0.8323, 0.5859], ["N", 0.4988, 0.3327, 0.5854], ["N", 0.667, 0.664, 0.5859], ["N", 0.8313, 0.0005, 0.5852], ["N", 0.6672, 0.1651, 0.585], ["N", 0.8331, 0.5019, 0.586], ["N", 0.0012, 0.8335, 0.5849], ["N", 0.9964, 0.3317, 0.5851], ["Ga", 0.1695, 0.6692, 0.5438], ["Ga", 0.333, 0.9999, 0.5444], ["Ga", 0.1658, 0.1669, 0.5441], ["Ga", 0.3335, 0.4999, 0.545], ["Ga", 0.5003, 0.8328, 0.5444], ["Ga", 0.497, 0.3336, 0.5432], ["Ga", 0.6664, 0.6665, 0.5445], ["Ga", 0.833, 0.9994, 0.5442], ["Ga", 0.6669, 0.1636, 0.543], ["Ga", 0.8341, 0.5028, 0.5426], ["Ga", 0.0006, 0.834, 0.544], ["Ga", 0.9997, 0.331, 0.5434], ["N", 0.0, 0.5, 0.5301], ["N", 0.1667, 0.8333, 0.5301], ["N", 0.0, 0.0, 0.5301], ["N", 0.1667, 0.3333, 0.5301], ["N", 0.3333, 0.6667, 0.5301], ["N", 0.3333, 0.1667, 0.5301], ["N", 0.5, 0.5, 0.5301], ["N", 0.6667, 0.8333, 0.5301], ["N", 0.5, 0.0, 0.5301], ["N", 0.6667, 0.3333, 0.5301], ["N", 0.8333, 0.6667, 0.5301], ["N", 0.8333, 0.1667, 0.5301], ["Ga", 0.0, 0.5, 0.4883], ["Ga", 0.1667, 0.8333, 0.4883], ["Ga", 0.0, 0.0, 0.4883], ["Ga", 0.1667, 0.3333, 0.4883], ["Ga", 0.3333, 0.6667, 0.4883], ["Ga", 0.3333, 0.1667, 0.4883], ["Ga", 0.5, 0.5, 0.4883], ["Ga", 0.6667, 0.8333, 0.4883], ["Ga", 0.5, 0.0, 0.4883], ["Ga", 0.6667, 0.3333, 0.4883], ["Ga", 0.8333, 0.6667, 0.4883], ["Ga", 0.8333, 0.1667, 0.4883], ["N", 0.1667, 0.6667, 0.4746], ["N", 0.3333, 1.0, 0.4746], ["N", 0.1667, 0.1667, 0.4746], ["N", 0.3333, 0.5, 0.4746], ["N", 0.5, 0.8333, 0.4746], ["N", 0.5, 0.3333, 0.4746], ["N", 0.6667, 0.6667, 0.4746], ["N", 0.8333, 1.0, 0.4746], ["N", 0.6667, 0.1667, 0.4746], ["N", 0.8333, 0.5, 0.4746], ["N", 0.0, 0.8333, 0.4746], ["N", 1.0, 0.3333, 0.4746], ["Ga", 0.1667, 0.6667, 0.4328], ["Ga", 0.3333, 1.0, 0.4328], ["Ga", 0.1667, 0.1667, 0.4328], ["Ga", 0.3333, 0.5, 0.4328], ["Ga", 0.5, 0.8333, 0.4328], ["Ga", 0.5, 0.3333, 0.4328], ["Ga", 0.6667, 0.6667, 0.4328], ["Ga", 0.8333, 1.0, 0.4328], ["Ga", 0.6667, 0.1667, 0.4328], ["Ga", 0.8333, 0.5, 0.4328], ["Ga", 0.0, 0.8333, 0.4328], ["Ga", 1.0, 0.3333, 0.4328], ["N", 0.0, 0.5, 0.4192], ["N", 0.1667, 0.8333, 0.4192], ["N", 0.0, 0.0, 0.4192], ["N", 0.1667, 0.3333, 0.4192], ["N", 0.3333, 0.6667, 0.4192], ["N", 0.3333, 0.1667, 0.4192], ["N", 0.5, 0.5, 0.4192], ["N", 0.6667, 0.8333, 0.4192], ["N", 0.5, 0.0, 0.4192], ["N", 0.6667, 0.3333, 0.4192], ["N", 0.8333, 0.6667, 0.4192], ["N", 0.8333, 0.1667, 0.4192], ["Ga", 0.0, 0.5, 0.3774], ["Ga", 0.1667, 0.8333, 0.3774], ["Ga", 0.0, 0.0, 0.3774], ["Ga", 0.1667, 0.3333, 0.3774], ["Ga", 0.3333, 0.6667, 0.3774], ["Ga", 0.3333, 0.1667, 0.3774], ["Ga", 0.5, 0.5, 0.3774], ["Ga", 0.6667, 0.8333, 0.3774], ["Ga", 0.5, 0.0, 0.3774], ["Ga", 0.6667, 0.3333, 0.3774], ["Ga", 0.8333, 0.6667, 0.3774], ["Ga", 0.8333, 0.1667, 0.3774], ["N", 0.1667, 0.6667, 0.3637], ["N", 0.3333, 1.0, 0.3637], ["N", 0.1667, 0.1667, 0.3637], ["N", 0.3333, 0.5, 0.3637], ["N", 0.5, 0.8333, 0.3637], ["N", 0.5, 0.3333, 0.3637], ["N", 0.6667, 0.6667, 0.3637], ["N", 0.8333, 1.0, 0.3637], ["N", 0.6667, 0.1667, 0.3637], ["N", 0.8333, 0.5, 0.3637], ["N", 0.0, 0.8333, 0.3637], ["N", 1.0, 0.3333, 0.3637], ["H", 0.3333, 1.0, 0.3419], ["H", 0.1667, 0.1667, 0.3419], ["H", 0.3333, 0.5, 0.3419], ["H", 0.5, 0.8333, 0.3419], ["H", 0.6667, 0.6667, 0.3419], ["H", 0.6667, 0.1667, 0.3419], ["H", 0.8333, 0.5, 0.3419], ["H", 0.0, 0.8333, 0.3419], ["H", 1.0, 0.3333, 0.3419], ["Ga", 0.9972, 0.4969, 0.999], ["Ga", 0.1677, 0.8328, 0.0009], ["Ga", 0.0035, 0.0025, 0.0013], ["Ga", 0.1682, 0.334, 0.0003], ["Ga", 0.3283, 0.6624, 0.9956], ["Ga", 0.3343, 0.1689, 0.9989], ["Ga", 0.4956, 0.4995, 0.9989], ["Ga", 0.6673, 0.8346, 0.0081], ["Ga", 0.5012, 0.0027, 0.9994], ["Ga", 0.6713, 0.3348, 0.0006], ["Ga", 0.8347, 0.6683, 0.9983], ["Ga", 0.832, 0.1657, 0.0001], ["N", 0.1677, 0.6652, 0.0131], ["N", 0.3345, 0.0015, 0.0137], ["N", 0.17, 0.1686, 0.0144], ["N", 0.3342, 0.5037, 0.0133], ["N", 0.4964, 0.8304, 0.0124], ["N", 0.5014, 0.3367, 0.0133], ["N", 0.6659, 0.6653, 0.013], ["N", 0.8349, 0.0003, 0.0151], ["N", 0.6669, 0.1656, 0.0142], ["N", 0.8354, 0.5049, 0.0141], ["N", 0.9997, 0.8325, 0.0137], ["N", 0.9989, 0.3316, 0.0136], ["Ga", 0.1667, 0.6658, 0.0546], ["Ga", 0.3333, 0.0008, 0.0551], ["Ga", 0.1682, 0.1676, 0.0554], ["Ga", 0.3334, 0.501, 0.0547], ["Ga", 0.4962, 0.8324, 0.0553], ["Ga", 0.4998, 0.3334, 0.0548], ["Ga", 0.6667, 0.6638, 0.0557], ["Ga", 0.8356, 0.0023, 0.0566], ["Ga", 0.6667, 0.1667, 0.0554], ["Ga", 0.8342, 0.5009, 0.0551], ["Ga", 0.9998, 0.8327, 0.0551], ["Ga", 0.0001, 0.3337, 0.055], ["N", 0.0, 0.5, 0.0691], ["N", 0.1667, 0.8333, 0.0691], ["N", 0.0, 0.0, 0.0691], ["N", 0.1667, 0.3333, 0.0691], ["N", 0.3333, 0.6667, 0.0691], ["N", 0.3333, 0.1667, 0.0691], ["N", 0.5, 0.5, 0.0691], ["N", 0.6667, 0.8333, 0.0691], ["N", 0.5, 0.0, 0.0691], ["N", 0.6667, 0.3333, 0.0691], ["N", 0.8333, 0.6667, 0.0691], ["N", 0.8333, 0.1667, 0.0691], ["Ga", 0.0, 0.5, 0.1109], ["Ga", 0.1667, 0.8333, 0.1109], ["Ga", 0.0, 0.0, 0.1109], ["Ga", 0.1667, 0.3333, 0.1109], ["Ga", 0.3333, 0.6667, 0.1109], ["Ga", 0.3333, 0.1667, 0.1109], ["Ga", 0.5, 0.5, 0.1109], ["Ga", 0.6667, 0.8333, 0.1109], ["Ga", 0.5, 0.0, 0.1109], ["Ga", 0.6667, 0.3333, 0.1109], ["Ga", 0.8333, 0.6667, 0.1109], ["Ga", 0.8333, 0.1667, 0.1109], ["N", 0.1667, 0.6667, 0.1246], ["N", 0.3333, 1.0, 0.1246], ["N", 0.1667, 0.1667, 0.1246], ["N", 0.3333, 0.5, 0.1246], ["N", 0.5, 0.8333, 0.1246], ["N", 0.5, 0.3333, 0.1246], ["N", 0.6667, 0.6667, 0.1246], ["N", 0.8333, 1.0, 0.1246], ["N", 0.6667, 0.1667, 0.1246], ["N", 0.8333, 0.5, 0.1246], ["N", 0.0, 0.8333, 0.1246], ["N", 1.0, 0.3333, 0.1246], ["Ga", 0.1667, 0.6667, 0.1664], ["Ga", 0.3333, 1.0, 0.1664], ["Ga", 0.1667, 0.1667, 0.1664], ["Ga", 0.3333, 0.5, 0.1664], ["Ga", 0.5, 0.8333, 0.1664], ["Ga", 0.5, 0.3333, 0.1664], ["Ga", 0.6667, 0.6667, 0.1664], ["Ga", 0.8333, 1.0, 0.1664], ["Ga", 0.6667, 0.1667, 0.1664], ["Ga", 0.8333, 0.5, 0.1664], ["Ga", 0.0, 0.8333, 0.1664], ["Ga", 1.0, 0.3333, 0.1664], ["N", 0.0, 0.5, 0.1801], ["N", 0.1667, 0.8333, 0.1801], ["N", 0.0, 0.0, 0.1801], ["N", 0.1667, 0.3333, 0.1801], ["N", 0.3333, 0.6667, 0.1801], ["N", 0.3333, 0.1667, 0.1801], ["N", 0.5, 0.5, 0.1801], ["N", 0.6667, 0.8333, 0.1801], ["N", 0.5, 0.0, 0.1801], ["N", 0.6667, 0.3333, 0.1801], ["N", 0.8333, 0.6667, 0.1801], ["N", 0.8333, 0.1667, 0.1801], ["Ga", 0.0, 0.5, 0.2219], ["Ga", 0.1667, 0.8333, 0.2219], ["Ga", 0.0, 0.0, 0.2219], ["Ga", 0.1667, 0.3333, 0.2219], ["Ga", 0.3333, 0.6667, 0.2219], ["Ga", 0.3333, 0.1667, 0.2219], ["Ga", 0.5, 0.5, 0.2219], ["Ga", 0.6667, 0.8333, 0.2219], ["Ga", 0.5, 0.0, 0.2219], ["Ga", 0.6667, 0.3333, 0.2219], ["Ga", 0.8333, 0.6667, 0.2219], ["Ga", 0.8333, 0.1667, 0.2219], ["N", 0.1667, 0.6667, 0.2356], ["N", 0.3333, 1.0, 0.2356], ["N", 0.1667, 0.1667, 0.2356], ["N", 0.3333, 0.5, 0.2356], ["N", 0.5, 0.8333, 0.2356], ["N", 0.5, 0.3333, 0.2356], ["N", 0.6667, 0.6667, 0.2356], ["N", 0.8333, 1.0, 0.2356], ["N", 0.6667, 0.1667, 0.2356], ["N", 0.8333, 0.5, 0.2356], ["N", 0.0, 0.8333, 0.2356], ["N", 1.0, 0.3333, 0.2356], ["H", 0.3333, 1.0, 0.2573], ["H", 0.1667, 0.1667, 0.2573], ["H", 0.3333, 0.5, 0.2573], ["H", 0.5, 0.8333, 0.2573], ["H", 0.6667, 0.6667, 0.2573], ["H", 0.6667, 0.1667, 0.2573], ["H", 0.8333, 0.5, 0.2573], ["H", 0.0, 0.8333, 0.2573], ["H", 1.0, 0.3333, 0.2573], ["O", 0.0402, 0.1933, 0.7818], ["O", 0.2555, 0.4348, 0.7498], ["Mg", 0.3426, 0.0036, 0.9449], ["O", 0.8284, 0.9982, 0.6857], ["Y", 0.4986, 0.5993, 0.7749], ["O", 0.9887, 0.5011, 0.9606], ["O", 0.1945, 0.8206, 0.7987], ["Mg", 0.8126, 0.3945, 0.818], ["O", 0.0228, 0.1401, 0.8546], ["O", 0.3277, 0.0161, 0.6844], ["Y", 0.672, 0.9349, 0.7236], ["O", 0.1642, 0.8275, 0.6395], ["Y", 0.4403, 0.2158, 0.8213], ["Mg", 0.1418, 0.658, 0.943], ["Y", 0.1932, 0.1187, 0.879], ["Mg", 0.0154, 0.0196, 0.7107], ["Y", 0.9812, 0.6853, 0.8682], ["O", 0.1769, 0.334, 0.9619], ["O", 0.3954, 0.7318, 0.785], ["Mg", 0.6766, 0.1643, 0.7667], ["O", 0.9957, 0.9937, 0.6371], ["Mg", 0.8028, 0.706, 0.7302], ["O", 0.4983, 0.6762, 0.7308], ["O", 0.6649, 0.7608, 0.8007], ["O", 0.42, 0.6932, 0.8458], ["O", 0.6872, 0.9985, 0.7746], ["O", 0.1873, 0.6786, 0.695], ["Mg", 0.5835, 0.3815, 0.7668], ["O", 0.8281, 0.1521, 0.8999], ["O", 0.0175, 0.8637, 0.6865], ["O", 0.8271, 0.6807, 0.9584], ["Y", 0.5625, 0.8691, 0.8166], ["O", 0.4908, 0.5022, 0.9585], ["O", 0.1352, 0.3342, 0.6391], ["Mg", 0.5498, 0.7815, 0.88], ["O", 0.7009, 0.8509, 0.9122], ["O", 0.9049, 0.4871, 0.6699], ["O", 0.473, 0.178, 0.8687], ["Y", 0.3216, 0.9122, 0.872], ["O", 0.3218, 0.4786, 0.6844], ["Y", 0.3407, 0.8381, 0.6665], ["O", 0.3449, 0.3259, 0.8547], ["Mg", 0.1518, 0.8693, 0.7196], ["Mg", 0.4678, 0.1463, 0.6571], ["O", 0.7117, 0.5827, 0.7662], ["O", 0.3091, 0.647, 0.956], ["O", 0.2427, 0.9779, 0.9089], ["Mg", 0.0114, 0.6989, 0.6677], ["O", 0.9804, 0.7086, 0.7337], ["Y", 0.6497, 0.644, 0.9273], ["O", 0.5329, 0.8627, 0.6854], ["Mg", 0.152, 0.2503, 0.8231], ["O", 0.5146, 0.0159, 0.6382], ["Mg", 0.3721, 0.9467, 0.7816], ["Mg", 0.3212, 0.4924, 0.8665], ["O", 0.0106, 0.024, 0.9062], ["Mg", 0.5219, 0.3396, 0.9472], ["Y", 0.0106, 0.1825, 0.937], ["Y", 0.9906, 0.6677, 0.7766], ["Y", 0.7005, 0.4943, 0.666], ["O", 0.1238, 0.9158, 0.857], ["Mg", 0.2862, 0.3168, 0.66], ["O", 0.8237, 0.3134, 0.8527], ["Mg", 0.3894, 0.4602, 0.7203], ["O", 0.3578, 0.1731, 0.96], ["Y", 0.7541, 0.6417, 0.818], ["O", 0.1395, 0.1647, 0.6826], ["Mg", 0.6798, 0.991, 0.6573], ["Y", 0.1096, 0.4682, 0.6769], ["Y", 0.0053, 0.3173, 0.8708], ["Y", 0.6573, 0.0076, 0.9317], ["Mg", 0.8331, 0.5045, 0.9409], ["O", 0.5139, 0.4849, 0.6408], ["O", 0.4738, 0.0119, 0.8259], ["O", 0.6836, 0.3464, 0.9625], ["Y", 0.2164, 0.6372, 0.8198], ["O", 0.4981, 0.9919, 0.9605], ["O", 0.6963, 0.9501, 0.8539], ["O", 0.6731, 0.8237, 0.6386], ["O", 0.0068, 0.0105, 0.9629], ["Y", 0.8681, 0.9651, 0.7828], ["O", 0.8251, 0.3459, 0.7781], ["Mg", 0.7891, 0.2942, 0.6968], ["O", 0.8292, 0.1632, 0.6397], ["O", 0.8235, 0.1296, 0.962], ["Y", 0.2506, 0.2279, 0.7641], ["O", 0.977, 0.3377, 0.7108], ["O", 0.6633, 0.1388, 0.7244], ["O", 0.9369, 0.5931, 0.8229], ["O", 0.4966, 0.1647, 0.7733], ["O", 0.1869, 0.0515, 0.736], ["O", 0.222, 0.1239, 0.8076], ["O", 0.1788, 0.6925, 0.8632], ["O", 0.7569, 0.6458, 0.8646], ["Y", 0.0173, 0.3542, 0.7576], ["Y", 0.5682, 0.4277, 0.8726], ["Mg", 0.3079, 0.4838, 0.9367], ["O", 0.6094, 0.2803, 0.6815], ["Mg", 0.8536, 0.9953, 0.8805], ["O", 0.849, 0.6751, 0.6393], ["O", 0.6498, 0.4511, 0.9148], ["O", 0.9389, 0.828, 0.7991], ["O", 0.6416, 0.4067, 0.8259], ["O", 0.1174, 0.5673, 0.7714], ["Mg", 0.9814, 0.1421, 0.6589], ["Mg", 0.8471, 0.8394, 0.6628], ["Mg", 0.1196, 0.9274, 0.816], ["O", 0.175, 0.8369, 0.9613], ["Y", 0.5129, 0.6632, 0.6698], ["O", 0.5063, 0.9389, 0.8948], ["O", 0.3397, 0.8988, 0.7398], ["O", 0.1733, 0.3757, 0.9024], ["O", 0.4772, 0.5726, 0.8956], ["O", 0.1592, 0.4264, 0.8357], ["Mg", 0.1622, 0.014, 0.6615], ["O", 0.3385, 0.6667, 0.6402], ["O", 0.455, 0.3342, 0.7324], ["Y", 0.0269, 0.8686, 0.9342], ["O", 0.9892, 0.6598, 0.9143], ["Y", 0.6482, 0.1218, 0.8656], ["Y", 0.2932, 0.6811, 0.7412], ["Y", 0.444, 0.1305, 0.7227], ["O", 0.6999, 0.657, 0.6908], ["O", 0.3287, 0.178, 0.6381], ["O", 0.8488, 0.9058, 0.7389], ["O", 0.4338, 0.3876, 0.7902]]}, "definitions": "The barrier for holes is the channel's valence edge less the insulator's, and that for electrons is the insulator's conduction edge less the channel's. By our own rule, the glass's valence edge passes over one filled level for every 20 anions, which in oxides usually puts it 0.2 to 0.7 eV under the highest, and with nitrogen can put it further. Its conduction edge passes over up to as many empty levels that are spread over fewer than ten atoms.", "run_times": ["r²SCAN and HSE06 on the channel's crystal (4 atoms): 11 s on 16 vCPUs (Intel Xeon).", "melt, quench and vibrations of the glass with PET-MAD, 6 runs (108 atoms): 1,428 to 1,977 s each on 4 vCPUs (AMD EPYC).", "r²SCAN relaxation of the glass in the DFT code, 6 runs (108 atoms): 84 to 479 s each on 16 vCPUs (AMD EPYC, Intel Xeon).", "levels of the glass in the DFT code, once with HSE06 and twice with dielectric-dependent PBE0, 6 runs (108 atoms): 195 to 563 s each on 16 vCPUs (AMD EPYC, Intel Xeon).", "melt and quench of the insulator on the channel with PET-MAD, 10 runs (294 atoms): 842 to 1,812 s each on 16 vCPUs (AMD EPYC, Intel Xeon).", "r²SCAN relaxation of the stack in the DFT code, 10 runs (384 atoms): 378 to 953 s each on 16 vCPUs (AMD EPYC, Intel Xeon)."]}